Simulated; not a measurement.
{"material": "amorphous Al₀.₆Ta₀.₄O₁.₉ on Si", "family": "amorphous insulators on silicon, germanium and other cubic channels", "design": {"channel": "Si", "host": "Al", "guest": "Ta", "share": 0.4, "nitrogen": 0}, "what": "one cell of amorphous Al₀.₆Ta₀.₄O₁.₉", "formula": "Al23Ta15O72", "method": "Quenched from the melt with the learned potential PET-MAD, which also gave the vibrations, and relaxed with its cell in r²SCAN (our DFT code). The gap with vibrations is from one snapshot, so its difference from the gap at rest is noisy. A gap is at Γ. It passes over one filled level for every 20 anions, and up to as many empty ones that are spread over fewer than ten atoms. The optical permittivity is from r²SCAN in VASP.", "check_against_measurements": {"summary": "This method failed its check, against internal photoemission from one group on 12 channels and photoemission from seven groups on silicon. Between channels, a change in the insulator's conduction edge over the channel's valence edge was 0.68 eV off (root mean square), where 0.5 was allowed and predicting no change gives 0.70. A change of insulator was 0.69 eV off for electrons, against 0.64, and 0.87 for holes, against 0.92. Without silica, both were about twice as far off as predicting no change. Against internal photoemission, the conduction edges of insulators other than silica lay 0.5 eV too low on silicon, on average, and 0.5 eV too high on germanium. Barriers for holes were 0.7 eV too high on average, and Al₂O₃'s and HfO₂'s on silicon 0.9 to 2.3 eV too high. Nine of the alloy channels weren't compared, SiGe among them. The channel's gap, which the barrier for electrons subtracts, is unchecked, as are the density, the permittivity and the bonds.", "properties": {}}, "caveats": ["By our own rule, a cell is partly crystallised if its cations' strongest Bragg peak is over half a perfect crystal's. Glassy ones have 0.15 to 0.4 of it, and some lie between.", "The hybrid's gaps of these glasses can miss those of real films by about 2 eV either way. Silica's is 9.9 eV against a measured 8.9 (Afanas'ev and Stesmans, 2000)."], "quench_ps": 14.1, "partly_crystallised": false, "density_g_cm3": 5.059, "optical_permittivity_zz": 3.085, "gap_ev": {"r2scan": 4.205, "hse06": 5.342, "dielectric_dependent_pbe0": 6.838, "dielectric_dependent_pbe0_with_vibrations": 6.488}, "cations": {"Al": {"anions_around": 4.435, "median_bond_angstrom": 1.799}, "Ta": {"anions_around": 5.4, "median_bond_angstrom": 1.95}}, "largest_force_left_ev_angstrom": 0.026, "structure_from_learned_potential": {"lattice_angstrom": [[11.459, 0.0, 0.0], [0.0, 11.459, 0.0], [0.0, 0.0, 11.459]], "sites_fractional": [["O", 0.6951, 0.6714, 0.5561], ["Al", 0.7697, 0.1477, 0.765], ["O", 0.0687, 0.483, 0.8682], ["O", 0.9475, 0.9998, 0.5155], ["Al", 0.3312, 0.0511, 0.7598], ["O", 0.5883, 0.5258, 0.1693], ["Al", 0.4078, 0.5993, 0.6701], ["O", 0.5152, 0.1258, 0.9923], ["O", 0.6803, 0.8329, 0.3597], ["Ta", 0.9177, 0.5868, 0.902], ["O", 0.1748, 0.6831, 0.1838], ["Ta", 0.9899, 0.8421, 0.5154], ["O", 0.8975, 0.4534, 0.4964], ["Ta", 0.1062, 0.0333, 0.9508], ["O", 0.5514, 0.6615, 0.976], ["O", 0.2433, 0.5845, 0.4057], ["O", 0.4417, 0.7392, 0.589], ["Ta", 0.7906, 0.9595, 0.0003], ["Al", 0.5237, 0.179, 0.8482], ["O", 0.8204, 0.6218, 0.3149], ["O", 0.3714, 0.5385, 0.8167], ["Al", 0.8369, 0.1019, 0.5053], ["Al", 0.2118, 0.303, 0.6311], ["O", 0.0334, 0.5107, 0.2997], ["Ta", 0.717, 0.1495, 0.2622], ["O", 0.3562, 0.9671, 0.5316], ["O", 0.258, 0.1084, 0.8919], ["O", 0.2094, 0.3533, 0.7817], ["Al", 0.4658, 0.6049, 0.2343], ["Al", 0.5732, 0.3796, 0.2163], ["O", 0.2317, 0.63, 0.9643], ["O", 0.0625, 0.2088, 0.9163], ["O", 0.2819, 0.9034, 0.7458], ["O", 0.4255, 0.2893, 0.8384], ["O", 0.9682, 0.0386, 0.0453], ["Ta", 0.5197, 0.8213, 0.0502], ["O", 0.5067, 0.6722, 0.3653], ["Ta", 0.0149, 0.322, 0.8136], ["O", 0.0982, 0.0633, 0.2332], ["Al", 0.6058, 0.0623, 0.5468], ["O", 0.0244, 0.6554, 0.4967], ["Al", 0.0081, 0.3337, 0.5155], ["Ta", 0.1777, 0.1929, 0.2914], ["O", 0.4817, 0.065, 0.757], ["O", 0.7076, 0.3093, 0.2353], ["O", 0.5825, 0.9131, 0.5424], ["O", 0.7249, 0.0729, 0.1197], ["Ta", 0.4495, 0.1191, 0.1355], ["Al", 0.3447, 0.1271, 0.5204], ["O", 0.2535, 0.6533, 0.6375], ["O", 0.877, 0.4159, 0.8918], ["O", 0.4456, 0.4829, 0.5779], ["O", 0.6436, 0.4716, 0.9242], ["Al", 0.2315, 0.4945, 0.8816], ["O", 0.8553, 0.8359, 0.9196], ["O", 0.6672, 0.7414, 0.1413], ["O", 0.3476, 0.5102, 0.1887], ["O", 0.3869, 0.8217, 0.9564], ["O", 0.8711, 0.2485, 0.521], ["O", 0.264, 0.1444, 0.6553], ["O", 0.1537, 0.8472, 0.521], ["O", 0.8769, 0.1105, 0.2922], ["O", 0.932, 0.8133, 0.6639], ["Al", 0.5181, 0.5516, 0.8723], ["O", 0.8685, 0.2611, 0.7594], ["O", 0.6354, 0.9078, 0.9729], ["Al", 0.9627, 0.8266, 0.8115], ["Ta", 0.2988, 0.8364, 0.6021], ["Al", 0.326, 0.3601, 0.1315], ["O", 0.1323, 0.4338, 0.5587], ["O", 0.7038, 0.0881, 0.4228], ["O", 0.2657, 0.3815, 0.9912], ["O", 0.7358, 0.0864, 0.6323], ["O", 0.0473, 0.9586, 0.827], ["O", 0.8059, 0.0583, 0.8775], ["Al", 0.6712, 0.5922, 0.0529], ["Ta", 0.1886, 0.5383, 0.2654], ["Al", 0.1583, 0.5827, 0.5377], ["Ta", 0.4817, 0.3507, 0.4947], ["O", 0.4709, 0.3077, 0.1288], ["O", 0.4044, 0.7262, 0.1529], ["O", 0.2036, 0.3593, 0.2327], ["O", 0.6445, 0.341, 0.5042], ["O", 0.8644, 0.8928, 0.1628], ["O", 0.2937, 0.1243, 0.3737], ["O", 0.2926, 0.1811, 0.1401], ["O", 0.0286, 0.7039, 0.8738], ["O", 0.9194, 0.8206, 0.3674], ["Al", 0.7024, 0.5949, 0.6881], ["Al", 0.2879, 0.2669, 0.8867], ["Al", 0.9565, 0.0178, 0.2017], ["Ta", 0.7886, 0.7713, 0.2619], ["O", 0.0564, 0.2686, 0.6566], ["O", 0.8266, 0.6032, 0.0365], ["O", 0.559, 0.6083, 0.7371], ["O", 0.7375, 0.4428, 0.6872], ["O", 0.4605, 0.9516, 0.1414], ["O", 0.0813, 0.2518, 0.4062], ["Al", 0.9348, 0.5683, 0.4021], ["Al", 0.735, 0.379, 0.8324], ["O", 0.4955, 0.1684, 0.5268], ["O", 0.1758, 0.9011, 0.0282], ["Al", 0.7808, 0.37, 0.5554], ["O", 0.5456, 0.1365, 0.2663], ["Ta", 0.2603, 0.7544, 0.0545], ["Ta", 0.5822, 0.7618, 0.4829], ["O", 0.3204, 0.295, 0.519], ["O", 0.4846, 0.3991, 0.3416], ["O", 0.8163, 0.63, 0.786], ["O", 0.6609, 0.2416, 0.8209]]}, "structure_after_r2scan": {"lattice_angstrom": [[11.516, 0.105, 0.138], [0.105, 11.076, -0.199], [0.138, -0.199, 11.553]], "sites_fractional": [["O", 0.6863, 0.6543, 0.5617], ["Al", 0.7807, 0.1302, 0.749], ["O", 0.0742, 0.4906, 0.8803], ["O", 0.948, 0.9885, 0.4732], ["Al", 0.3193, 0.062, 0.7587], ["O", 0.5916, 0.5243, 0.17], ["Al", 0.4033, 0.5937, 0.6877], ["O", 0.5306, 0.1363, 0.9833], ["O", 0.6779, 0.8195, 0.3641], ["Ta", 0.9174, 0.6113, 0.8889], ["O", 0.1995, 0.7248, 0.2234], ["Ta", 0.9877, 0.8356, 0.5272], ["O", 0.8924, 0.4608, 0.4842], ["Ta", 0.1123, 0.0633, 0.9854], ["O", 0.5487, 0.633, 0.9749], ["O", 0.2449, 0.596, 0.4263], ["O", 0.4464, 0.729, 0.6051], ["Ta", 0.7964, 0.9461, 0.9859], ["Al", 0.5299, 0.1962, 0.8455], ["O", 0.8107, 0.5974, 0.294], ["O", 0.3566, 0.5497, 0.834], ["Al", 0.8397, 0.1002, 0.4717], ["Al", 0.204, 0.2934, 0.6243], ["O", 0.0398, 0.5463, 0.3052], ["Ta", 0.7059, 0.1394, 0.254], ["O", 0.3584, 0.9475, 0.5137], ["O", 0.2661, 0.1313, 0.8958], ["O", 0.2107, 0.3405, 0.7765], ["Al", 0.4715, 0.6129, 0.2352], ["Al", 0.5682, 0.3784, 0.2176], ["O", 0.2006, 0.6548, 0.0018], ["O", 0.0625, 0.2284, 0.9409], ["O", 0.2886, 0.9072, 0.7443], ["O", 0.4492, 0.3343, 0.8622], ["O", 0.9502, 0.034, 0.0414], ["Ta", 0.5278, 0.8021, 0.0326], ["O", 0.4991, 0.6684, 0.3737], ["Ta", 0.0236, 0.3273, 0.8189], ["O", 0.0857, 0.0963, 0.1895], ["Al", 0.61, 0.0609, 0.5408], ["O", 0.022, 0.6514, 0.5293], ["Al", 0.0012, 0.3395, 0.5163], ["Ta", 0.1753, 0.2021, 0.2862], ["O", 0.4638, 0.097, 0.7531], ["O", 0.7012, 0.302, 0.2264], ["O", 0.5839, 0.9097, 0.5546], ["O", 0.7303, 0.0468, 0.1166], ["Ta", 0.4469, 0.1223, 0.1178], ["Al", 0.3383, 0.1106, 0.5047], ["O", 0.2536, 0.6522, 0.6509], ["O", 0.8864, 0.4382, 0.8596], ["O", 0.4266, 0.4674, 0.591], ["O", 0.6567, 0.4459, 0.9254], ["Al", 0.222, 0.5278, 0.908], ["O", 0.8928, 0.8147, 0.9353], ["O", 0.6647, 0.745, 0.1367], ["O", 0.3478, 0.5253, 0.1924], ["O", 0.3862, 0.7993, 0.9537], ["O", 0.8685, 0.2487, 0.5186], ["O", 0.253, 0.1326, 0.6408], ["O", 0.1499, 0.8453, 0.5351], ["O", 0.8693, 0.1161, 0.2956], ["O", 0.9326, 0.8622, 0.6775], ["Al", 0.5078, 0.4989, 0.8754], ["O", 0.876, 0.2426, 0.7925], ["O", 0.6477, 0.8829, 0.9519], ["Al", 0.9906, 0.8475, 0.8141], ["Ta", 0.2998, 0.8284, 0.6038], ["Al", 0.3217, 0.3716, 0.1354], ["O", 0.13, 0.4284, 0.5595], ["O", 0.6948, 0.0835, 0.4108], ["O", 0.2632, 0.3998, 0.9975], ["O", 0.7465, 0.0801, 0.6116], ["O", 0.0737, 0.9748, 0.8571], ["O", 0.8061, 0.0231, 0.8518], ["Al", 0.6756, 0.5675, 0.0417], ["Ta", 0.1956, 0.566, 0.2821], ["Al", 0.1568, 0.5816, 0.5554], ["Ta", 0.4727, 0.3431, 0.4912], ["O", 0.466, 0.3145, 0.1258], ["O", 0.4216, 0.7393, 0.159], ["O", 0.2083, 0.3717, 0.2462], ["O", 0.6367, 0.3409, 0.4972], ["O", 0.8851, 0.8759, 0.1916], ["O", 0.2792, 0.1066, 0.3597], ["O", 0.289, 0.1887, 0.1304], ["O", 0.0413, 0.7007, 0.8202], ["O", 0.9005, 0.7608, 0.401], ["Al", 0.6943, 0.5853, 0.6958], ["Al", 0.3012, 0.2917, 0.8858], ["Al", 0.9486, 0.0212, 0.1969], ["Ta", 0.7834, 0.7547, 0.2565], ["O", 0.0465, 0.27, 0.6583], ["O", 0.8262, 0.6034, 0.0289], ["O", 0.5518, 0.5738, 0.7475], ["O", 0.7454, 0.4328, 0.6817], ["O", 0.4566, 0.9534, 0.1086], ["O", 0.0736, 0.2508, 0.4029], ["Al", 0.9261, 0.5943, 0.4056], ["Al", 0.7535, 0.3636, 0.8214], ["O", 0.4892, 0.1578, 0.5162], ["O", 0.1944, 0.9291, 0.0538], ["Al", 0.7741, 0.3757, 0.5387], ["O", 0.5376, 0.13, 0.2519], ["Ta", 0.2706, 0.7782, 0.0785], ["Ta", 0.5807, 0.754, 0.49], ["O", 0.3108, 0.2823, 0.5052], ["O", 0.4774, 0.3975, 0.3418], ["O", 0.8021, 0.6439, 0.7857], ["O", 0.6672, 0.2305, 0.7975]]}, "run_times": ["r²SCAN and HSE06 on the channel's crystal in our DFT code (8 atoms): 26 s on 16 vCPUs (Intel Xeon).", "melt, quench and vibrations of the glass with PET-MAD, 6 runs (110 atoms): 2,132 to 2,252 s each on 4 vCPUs (AMD EPYC).", "r²SCAN relaxation of the glass in our DFT code, 6 runs (110 atoms): 205 to 323 s each on 16 vCPUs (AMD EPYC, Intel Xeon).", "levels of the glass in our DFT code, once with HSE06 and twice with dielectric-dependent PBE0, 6 runs (110 atoms): 183 to 778 s each on 16 vCPUs (AMD EPYC, Intel Xeon).", "melt and quench of the insulator on the channel with PET-MAD, 10 runs (220 atoms): 683 to 1,716 s each on 16 vCPUs (AMD EPYC, Intel Xeon).", "r²SCAN relaxation of the stack in our DFT code, 10 runs (220 atoms): 88 to 521 s each on 16 vCPUs (AMD EPYC, Intel Xeon)."]}